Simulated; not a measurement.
{"formula": "Ca2CuAs2", "space_group": "C2/m", "property": "optical response and colour of a metal", "method": {"name": "r²SCAN", "program": "dft", "known_error": "In our tests on 21 metals, its reflectance near 633 nm missed the measured one by 4 percentage points in the median, but by 19 to 28 in copper, TiN and AuAl₂, and in an earlier test by 38 in VN."}, "notes": ["The spectrum is that of independent particles, without local fields or spin–orbit coupling. The free electrons' damping isn't calculated, but taken as 0.1 eV. The transitions between bands are smeared by 0.1 eV, and their lifetimes, which would smooth peaks and dips, are left out.", "A reflectance is a flat surface's at normal incidence, and the colour is that of its mirror reflection in daylight. They and ε are means over polarisations. The film is free-standing and has that mean ε, and the sunlight is AM1.5G. The sphere is far smaller than the wavelength, and a value for a range is a mean over photon energy.", "r²SCAN puts the filled d bands of Cu too high, so any transitions from them begin too low, in a true metal by some tenths of an eV."], "caution": "Some of these results are doubtful; see the notes after them.", "structure": {"cell": {"a": 10.995, "b": 4.134, "c": 10.449, "beta": 111.52}, "sites": [["Ca", "4i", 0.0875, 0, 0.4072], ["Ca", "4i", 0.3065, 0, 0.8518], ["Cu", "4i", 0.4206, 0, 0.1803], ["As", "4i", 0.0506, 0, 0.9107], ["As", "4i", 0.3378, 0, 0.3593]], "relaxed_in": "r²SCAN", "starting_structure": "a calculated one from the Alexandria database"}, "values": {"unscreened_plasma_energy_of_free_electrons_eV": null, "polarisation_of_plasmon_and_onset": "none, as they are those of the mean ε", "lowest_plasmon_eV": null, "interband_onset_eV": 0.88, "reflectance_percent": {"450 nm": 43, "550 nm": 41, "633 nm": 40, "650 nm": 40}, "permittivity_at_633_nm": {"ε1": 15, "ε2": 11}, "interband_ε2": {"0.5 eV": 0.38, "0.75 eV": 0.75, "1 eV": 1.5, "1.25 eV": 3.2, "1.5 eV": 5.8, "2 eV": 12, "3 eV": 14, "5 eV": 7.4}, "colour_CIELAB": {"L*": 70, "a*": -1, "b*": -2, "C*": 2}, "sunlight_absorbed_by_an_opaque_piece_percent": 61, "daylight_through_a_10_nm_film_percent": 29, "width_of_hyperbolic_range_eV": 0.0, "absorption_of_a_small_sphere_in_water_um2_per_um3": {"400 to 700 nm": 9.6, "700 to 1350 nm": 1.7}, "mean_interband_ε2_from_800_to_2500_nm": 2.3}, "ground_state": {"method": "r²SCAN", "program": "dft", "energy_above_hull_meV_per_atom": 87, "magnetic_order": "none"}, "notes_on_the_results": {"notes": ["In this method it is a semimetal, whose few free carriers depend on how the Fermi level is smeared. Their plasma energy comes out about 0.8 eV (1.1 along b, 0.7 at 10° from c and 0.5 at 32° from a), which is too rough to count as a value, and the plasmon gets none either.", "Up to 8 eV, the mean ε₂ of the transitions between bands has a local peak of 16 at 2.5 eV. It first reaches 1 at 0.88 eV.", "At 633 nm, by axis, ε is 9.4 + 6.9i at 42° from a, 13 + 8.4i along b and 23 + 19i at 20° from c. Depending on the polarisation, the reflectance runs from 32 to 50%, a contrast of 18 points.", "The absorption of a small sphere of it in water has no strong, clear peak between 0.5 and 5 eV, but rises to 58 μm² per μm³ by 5 eV. The sphere's plasmon needs ε₁ near −3.5 and a small ε₂.", "From 2.89 eV to 4.62 eV, ε₁ is negative for one polarisation and positive for another, and that is the widest of several such stretches. But to count as hyperbolic it has to be larger in size than ε₂ in both, and no such range is 0.05 eV wide. Within that stretch it comes nearest at 3.32 eV, where ε is −3.9 + 12i at 26° from c and 4.1 + 7.9i at 48° from a."]}, "run_times": {"this_property": ["r²SCAN single point with independent-particle optics (10 atoms, 288 k-points, 144-point k-mesh for the optics, 152 bands, k·p interpolation between the k-points): 42 s on 16 vCPUs (Intel Xeon)."]}}